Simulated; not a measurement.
{"fragment": "CF3CO", "formula": "C2OF3", "face": "Ir(211)", "about": "Part of a network of reactions for the thermal atomic layer deposition of Ir on itself. The slab was cut from the crystal at rev-vdW-DF2's lattice (a = 3.859 Å), and is 8.5 Å thick, with its lowest 50% of atoms held. It has (111) terraces three atoms wide, between (100) steps. In rev-vdW-DF2's tests of this slab with Cl, CO and an adatom, a finer k-mesh than the energies' moved an energy of adsorption by up to 0.008 eV (0.4%), a wider cell (where the site was the same) by 0.009 eV (0.5%), and more held layers by 0.02 eV (1.2%), where the percentages are of those energies' mean size.", "method": "Plane-wave PAW DFT. rev-vdW-DF2 made the structures and vibrations, from starts that learned potentials proposed, and r²SCAN+rVV10, optB88-vdW and RPBE are single points on those structures. optB88-vdW is close kin to rev-vdW-DF2, so their agreement shows little, and RPBE has no dispersion, so it binds large fragments too weakly. A star marks what is adsorbed. Each fragment is alone in its cell on a clean face, where a film that grows is crowded and rough. Energies are electronic, with no zero-point energy unless they say so. The slab is Ir72, with its lowest 36 atoms held, in a cell of 1.09 nm² by 25 Å, with a dipole correction. Its k-mesh is 2×2 shifted for structures and 3×3 shifted for energies, which are extrapolated from a Gaussian smearing of 0.2 eV. Each energy had a search for lower electronic states. rev-vdW-DF2's also tested for a magnet, and the other methods have spin only where it found one. Free molecules and solids were relaxed in rev-vdW-DF2 too, in cells and meshes of their own, and each method has one cutoff for them and the slab. Atoms count as bonded within 1.22 times the sum of their covalent radii plus 0.1 Å, and hollows of different stacking aren't told apart. Wavenumbers are with the slab held still, so by the reduced mass the stretch of a bond to one of its atoms is too low, by up to about half where that atom is much the lighter.", "search": "The learned potential PET-MAD relaxed 112 starts, which were made by docking it at random sites. It then tried 96 changes to the lowest. Another learned potential relaxed 144 more starts. DFT relaxed 5 of the proposed structures.", "known_errors": ["Against 9 binding energies of H, O and small molecules on Ru, Rh and Ir, derived from measurements, the mean absolute error was 0.33 eV (29% of the mean size) in rev-vdW-DF2, 0.49 (43%) in r²SCAN+rVV10, 0.33 (29%) in optB88-vdW and 0.29 (25%) in RPBE. In rev-vdW-DF2, all of them were too strong. RPBE's error is mostly that of NH₃ and two alkanes, which it binds too weakly or not at all. In rev-vdW-DF2, 7 differences between them of over 0.2 eV (0.61 on average) were 25% off, and 100% had the right sign. So rev-vdW-DF2 missed our pass mark (0.2 eV and 25%, with differences under 50% off and 85% right in sign). Trends between faces are barely tested. No measured case had a halogen, a precursor or a large ligand, or was on Mo or a compound.", "A random 75 early fragments were searched again, about three times as hard and from another seed. In rev-vdW-DF2 that found a state over 0.1 eV lower (3% of a mean formation energy) in 6 of them, by at most 0.8 eV. The larger ones among them had had about 50 to 65 starts on PET-MAD, where later ones have 112."], "formation_energy_eV": {"reaction": "H2O(g) + 2 CH4(g) + 3 HF(g) → CF3CO* + 6.5 H2(g)", "rev-vdW-DF2": 3.12, "r²SCAN+rVV10": 3.22, "optB88-vdW": 2.98, "RPBE": 4.29, "range": "1.31 eV, 39% of their mean size (0.24 eV without RPBE)", "signs": "agree"}, "in_rev-vdW-DF2": {"bonded": "O to 1 Ir; C to 1 Ir", "bonds_to_the_slab_Å": {"O1–Ir(s)": [2.1], "C2–Ir(s)": [1.94]}, "own_bonds_Å": {"O1–C2": 1.28, "C2–C3": 1.54, "C3–F4": 1.35, "C3–F5": 1.35, "C3–F6": 1.34}, "bader_charge_e": -0.44, "bader_charges_e": {"O1": -1.0, "C2": 0.65, "C3": 1.78, "F4": -0.64, "F5": -0.61, "F6": -0.61}, "work_function_eV": {"clean": 5.53, "with_it": 5.87}, "d_band_centre_of_the_bonded_atoms_when_clean_eV": -1.9, "largest_move_of_a_slab_atom_Å": 0.06, "wavenumbers_cm-1": "17 23 68 96 157 237 253 413 465 477 547 611 709 916 1078 1118 1177 1331", "poses_and_their_eV_above_it_on_the_structures_mesh": [["O to 1 Ir; C to 1 Ir", 0.0], ["O to 1 Ir; C to 2 Ir", 0.37]], "structure_Å": "O1 0.00 0.00 1.99; C2 -0.98 0.81 1.83; C3 -1.33 1.64 3.08; F4 -2.59 2.11 3.04; F5 -0.49 2.70 3.16; F6 -1.19 0.91 4.21; Ir(s) 0.38 -0.70 0.05; Ir(s) -1.75 1.03 0.06"}, "run_times": ["a search for a fragment's poses with the learned potential PET-MAD (78 atoms): 839 s on 16 vCPUs (Intel Xeon).", "relaxations with a learned potential, and not DFT (78 atoms): 10 s on one shared H100.", "rev-vdW-DF2 relaxation of a slab, 6 runs (72 to 78 atoms): 37 to 278 s each on 16 vCPUs (AMD EPYC, Intel Xeon).", "rev-vdW-DF2 single point on a slab, with a search for lower electronic states, 3 runs (72 to 78 atoms): 23 to 831 s each on 16 vCPUs (AMD EPYC, Intel Xeon).", "r²SCAN+rVV10 single point on a slab, with a search for lower electronic states, 2 runs (72 to 78 atoms): 120 to 371 s each on 16 vCPUs (AMD EPYC, Intel Xeon).", "optB88-vdW single point on a slab, with a search for lower electronic states, 2 runs (72 to 78 atoms): 48 to 55 s each on 16 vCPUs (AMD EPYC).", "RPBE single point on a slab, with a search for lower electronic states, 2 runs (72 to 78 atoms): 37 to 46 s each on 16 vCPUs (AMD EPYC).", "rev-vdW-DF2 force constants of an adsorbate by finite differences in the DFT code (78 atoms): 574 s on 16 vCPUs (AMD EPYC)."]}